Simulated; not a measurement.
{"formula": "AuGeTe", "space_group": "Pmn2_1", "property": "optical response and colour of a metal", "method": {"name": "r²SCAN+rVV10", "program": "dft", "known_error": "In our tests on 21 metals, its reflectance near 633 nm missed the measured one by 4 percentage points in the median, but by 19 to 28 in copper, TiN and AuAl₂, and in an earlier test by 38 in VN."}, "notes": ["The spectrum is that of independent particles, without local fields or spin–orbit coupling. The free electrons' damping isn't calculated, but taken as 0.1 eV. The transitions between bands are smeared by 0.1 eV, and their lifetimes, which would smooth peaks and dips, are left out.", "A reflectance is a flat surface's at normal incidence, and the colour is that of its mirror reflection in daylight. They and ε are means over polarisations. The film is free-standing and has that mean ε, and the sunlight is AM1.5G. The sphere is far smaller than the wavelength, and a value for a range is a mean over photon energy.", "r²SCAN+rVV10 puts the filled d bands of Au too high, so any transitions from them begin too low, in a true metal by some tenths of an eV. Local fields would change ε most for light polarised perpendicular to its layers.", "The lowest plasmon is taken as the first energy at which ε₁ rises through zero with an ε₂ under 2, or under 5 if that zero is sharp. The strongest peak of energy loss can lie far higher."], "values": {"unscreened_plasma_energy_of_free_electrons_eV": 3.71, "least_unscreened_plasma_energy_over_polarisations_eV": 1.42, "polarisation_of_plasmon_and_onset": "along a", "lowest_plasmon_eV": 1.11, "interband_onset_eV": null, "width_of_clear_window_above_plasmon_eV": 0.0, "reflectance_percent": {"450 nm": 51, "550 nm": 52, "633 nm": 51, "650 nm": 51}, "permittivity_at_633_nm": {"ε1": 13, "ε2": 23}, "interband_ε2": {"0.5 eV": 10, "0.75 eV": 5.0, "1 eV": 6.0, "1.25 eV": 6.1, "1.5 eV": 9.7, "2 eV": 22, "3 eV": 15, "5 eV": 7.1}, "colour_CIELAB": {"L*": 77, "a*": -3, "b*": 0, "C*": 3}, "sunlight_absorbed_by_an_opaque_piece_percent": 51, "daylight_through_a_10_nm_film_percent": 19, "width_of_hyperbolic_range_eV": 0.58, "absorption_of_a_small_sphere_in_water_um2_per_um3": {"400 to 700 nm": 12, "700 to 1350 nm": 4.8}, "mean_interband_ε2_from_800_to_2500_nm": 6.6}, "structure": {"cell": {"a": 4.167, "b": 8.389, "c": 4.39}, "sites": [["Au", "2a", 0, 0.1867, 0], ["Ge", "2a", 0, 0.892, 0.2027], ["Te", "2a", 0, 0.659, 0.7854]], "relaxed_in": "r²SCAN+rVV10", "starting_structure": "a calculated one from the Alexandria database"}, "ground_state": {"method": "r²SCAN+rVV10", "program": "dft", "energy_above_hull_meV_per_atom": 38, "magnetic_order": "none"}, "notes_on_the_results": {"notes": ["The free electrons' plasma energy is 3.71 eV (5.0 along a, 1.4 along b and 3.8 along c). The plasmon is given for light polarised along a, where the crystal conducts best. With the transitions between bands, the lowest plasmon lies at 1.11 eV, where that polarisation's ε₁ rises through zero and ε₂, with the free electrons' part, is 4.2. With such a loss a zero counts only if its width is under a fifth of its energy, and this one's width is 0.19 eV, which depends on the assumed damping. By axis, the lowest plasmons are: 1.11 eV along a, none under 8 eV (a zero at 0.25 eV is too damped) along b and none under 8 eV (a zero at 0.87 eV is too damped) along c.", "Up to 8 eV, the mean ε₂ of the transitions between bands has a local peak of 24 at 2.4 eV. For light polarised along a, the ε₂ of the transitions between bands is already over 1 at 0.3 eV, the lowest energy that is looked at, so no onset is given. It is over 1 at the plasmon, so no clear window, in which it would stay under 1, opens there.", "At 633 nm, depending on the polarisation, it reflects 52% along a, 50% along b and 51% along c, a contrast of 3 points by the unrounded values.", "Between 0.5 and 5 eV, a small sphere of it in water absorbs with its most prominent peak at 1.04 eV, where its cross-section for each volume is 11 μm² per μm³ and ε is −3.5 + 4.1i for the polarisation that absorbs most. By 5 eV that cross-section has risen further, to 75. The sphere's plasmon needs ε₁ near −3.5 and a small ε₂.", "From 0.45 eV to 1.03 eV the crystal is hyperbolic: ε₁ is negative for one polarisation and positive for another, and in both larger in size than ε₂. The loss matters least at 0.94 eV, where ε is −9.8 + 4.3i along a, 17 + 8.0i along b and 4.6 + 8.5i along c. Its lower end is set by the positive ε₁, and just beyond it ε is 11 + 12i along b. Its upper end is set by the negative ε₁, and just beyond it ε is −3.5 + 4.1i along a."]}, "run_times": {"this_property": ["r²SCAN+rVV10 single point with independent-particle optics (6 atoms, 392 k-points, 196-point k-mesh for the optics, 93 bands, k·p interpolation between the k-points): 79 s on 4 vCPUs (AMD EPYC)."]}}